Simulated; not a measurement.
{"formula": "Ti3NiIr2Zn2Al", "space_group": "Amm2", "property": "Mössbauer parameters", "of": {"nucleus": "193Ir"}, "method": {"name": "r²SCAN", "program": "dft", "known_error": "These runs use the DFT code's usual PAW data, as the ground state did."}, "notes": ["The hyperfine field rests on the calculated magnetic order, leaves out its orbital and dipolar parts, which can be as large, and isn't given as a value. It has hardly been tested at this nucleus, and may be several times off.", "Spin–orbit coupling is left out, which can move the gradients at and beside Ir. In our tests it moved some heavy elements' by next to nothing, and Bi's in Bi₂Se₃ by over half.", "The gradients are those of the magnetic state, whose order, uneven filling of the orbitals or slight distortion can give a site a gradient or an asymmetry that the structure's symmetry forbids."], "caution": "The crystal's structure or ground state is in some doubt; see the notes after the results.", "values": {"sites": {"Ir": {"isomer_shift_mm_per_s": 1.6, "quadrupole_splitting_mm_per_s": 1.42, "Vzz_1e21_V_per_m2": 9.12, "asymmetry": 0.22, "Vzz_axis": "along a", "contact_hyperfine_field_T": null}}}, "structure": {"cell": {"a": 2.938, "b": 12.421, "c": 7.13}, "sites": [["Ti", "2a", 0, 0, 0], ["Ti", "4d", 0, 0.1974, 0.4292], ["Ni", "2a", 0, 0, 0.618], ["Ir", "4e", 0.5, 0.1632, 0.1242], ["Zn", "4e", 0.5, 0.1363, 0.7543], ["Al", "2b", 0.5, 0, 0.3544]], "relaxed_in": "r²SCAN", "starting_structure": "a calculated one from the Open Quantum Materials Database"}, "ground_state": {"method": "r²SCAN", "program": "dft", "energy_above_hull_meV_per_atom": 30, "magnetic_order": "ferromagnetic", "kind_of_order_is_decided_in_this_method": false}, "notes_on_the_results": {"notes": ["The parameters are for atoms at rest. Velocities are for the γ ray of 73 keV. The splitting has the sign of eQVzz, for the ground level's tabulated quadrupole moment Q of +751 mb (Stone, IAEA, INDC(NDS)-0833, 2021).", "At Ir the calculation gives a contact hyperfine field of −0.5 T, counted as positive along the crystal's net spin moment.", "By Löwdin's projections in the DFT code, Ir's d orbitals hold 8.07 electrons, and dxy + dx²−y² − (dxz + dyz)/2 − dz² is +0.09, with z along the axis of Vzz. These counts move charge from anions to cations, so they compare only between sites with like neighbours, and to about 0.03 electron. A positive imbalance makes Vzz more positive, but uneven p orbitals, which aren't counted, often outweigh it.", "The isomer shift is against Ir metal, from the density at the nucleus by a straight line that is fitted to the measured shifts of 7 sites. So few sites make the known error itself unsure, and five of them are complex ions, which we calculated in salts of our own choice.", "The remaining notes are on the crystal's structure and ground state.", "The magnetic order is undecided, since the lowest states are too close to rank with confidence. DFT often gives a metal weak moments that the real one lacks, so this one's may not be real."]}, "run_times": {"this_property": ["r²SCAN single point with electric field gradients (9 atoms, 3,072 k-points, spin-polarised): 4.2 min on 16 vCPUs (Intel Xeon).", "r²SCAN single point with electric field gradients on a coarser k-mesh as a check (9 atoms, 1,440 k-points, spin-polarised): 3.5 min on 16 vCPUs (Intel Xeon).", "r²SCAN single point (9 atoms, 660 k-points, spin-polarised): 59 s on 16 vCPUs (AMD EPYC).", "Together these used 2.3 vCPU-hours."]}}